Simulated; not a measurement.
{"material": "amorphous La₀.₉Si₀.₁O₁.₅₅ on GaN", "family": "amorphous insulators on GaN and silicon carbide", "design": {"channel": "GaN", "host": "La", "guest": "Si", "share": 0.1, "nitrogen": 0}, "what": "one cell of amorphous La₀.₉Si₀.₁O₁.₅₅", "formula": "La34O59Si4", "method": "Quenched from the melt with the learned potential PET-MAD, which also gave the vibrations, and relaxed with its cell in r²SCAN (our DFT code). The gap with vibrations is from one snapshot, so its difference from the gap at rest is noisy. A gap is at Γ. It passes over one filled level for every 20 anions, and up to as many empty ones that are spread over fewer than ten atoms. The optical permittivity is from r²SCAN in VASP.", "check_against_measurements": {"summary": "Barriers for holes were compared with 18 photoemission values from three groups, mostly of simple oxides on GaN. A change of insulator within one group's values was 0.63 eV off, against 1.03 eV for predicting no change, but among the metal oxides alone it was hardly better than predicting no change. Barriers for electrons failed the same check (1.6 eV off, no better than no change), and oxynitrides, the interface's own dipole and the other properties are unchecked.", "properties": {"barrier for holes": {"bar": "missed, with an error in a change of 0.63 eV, where 0.5 was allowed and predicting no change gives 1.03", "least_change_taken_as_resolved": "0.65 eV"}}, "failed": {"barrier for electrons": "an error in a change of 1.63 eV, against a bar of 0.50 and 1.60 for predicting no change"}}, "known_limit": "Against 12 measured cases on GaN and SiC, ten of this method's conduction edges were within about 0.8 eV, as often high as low. MgO's was about 3 eV too low, and that of an oxide of Al and Ti 1.5 eV too high. So a change in the barrier for electrons between insulators was no better than predicting none.", "caveats": ["By our own rule, a cell is partly crystallised if its cations' strongest Bragg peak is over half a perfect crystal's. Glassy ones have 0.15 to 0.4 of it, and some lie between.", "The hybrid's gaps of these glasses can miss those of real films by about 2 eV either way. Silica's is 9.9 eV against a measured 8.9 (Afanas'ev and Stesmans, 2000), and MgO's barriers on GaN are 2.3 eV for holes and 0.1 for electrons, against a measured 1.2 and 2.8 (Supardan and colleagues, 2019)."], "quench_ps": 13.8, "partly_crystallised": false, "density_g_cm3": 5.978, "optical_permittivity_zz": 4.083, "gap_ev": {"r2scan": 3.944, "hse06": 4.955, "dielectric_dependent_pbe0": 5.65, "dielectric_dependent_pbe0_with_vibrations": 5.516}, "cations": {"La": {"anions_around": 6.529, "median_bond_angstrom": 2.474}, "Si": {"anions_around": 4.0, "median_bond_angstrom": 1.643}}, "largest_force_left_ev_angstrom": 0.049, "structure_from_learned_potential": {"lattice_angstrom": [[11.688, 0.0, 0.0], [0.0, 11.688, 0.0], [0.0, 0.0, 11.688]], "sites_fractional": [["O", 0.8751, 0.8504, 0.335], ["La", 0.8083, 0.4457, 0.3308], ["O", 0.8833, 0.424, 0.1465], ["O", 0.6716, 0.109, 0.7046], ["La", 0.8706, 0.0178, 0.1334], ["O", 0.2806, 0.5947, 0.7171], ["O", 0.5329, 0.6097, 0.5377], ["La", 0.3485, 0.5106, 0.556], ["O", 0.7411, 0.0715, 0.2708], ["O", 0.2501, 0.9251, 0.4713], ["O", 0.7385, 0.8536, 0.13], ["O", 0.0734, 0.7675, 0.2161], ["O", 0.2321, 0.005, 0.2204], ["O", 0.3313, 0.0508, 0.0286], ["La", 0.1143, 0.691, 0.6466], ["La", 0.3827, 0.2233, 0.7226], ["O", 0.5079, 0.2612, 0.8826], ["O", 0.9092, 0.1998, 0.0699], ["La", 0.0732, 0.9137, 0.3536], ["Si", 0.7754, 0.1984, 0.7287], ["O", 0.1264, 0.1328, 0.4921], ["O", 0.1159, 0.4894, 0.1244], ["La", 0.8367, 0.9176, 0.6917], ["La", 0.3874, 0.8228, 0.8097], ["La", 0.5532, 0.0046, 0.5791], ["O", 0.2338, 0.3886, 0.3654], ["O", 0.0939, 0.0064, 0.0335], ["O", 0.4452, 0.0175, 0.7591], ["O", 0.1954, 0.8427, 0.7547], ["O", 0.5062, 0.6108, 0.0248], ["O", 0.9612, 0.3157, 0.3749], ["O", 0.9567, 0.5955, 0.3626], ["La", 0.6701, 0.8855, 0.3229], ["La", 0.3113, 0.1028, 0.4022], ["O", 0.5161, 0.8756, 0.9662], ["Si", 0.5645, 0.7122, 0.6265], ["La", 0.2838, 0.5855, 0.0382], ["O", 0.7291, 0.9109, 0.8548], ["O", 0.4845, 0.9824, 0.3821], ["La", 0.1767, 0.432, 0.7997], ["La", 0.8816, 0.7131, 0.1975], ["O", 0.5956, 0.1729, 0.0813], ["O", 0.5613, 0.677, 0.7627], ["O", 0.7804, 0.5133, 0.5407], ["O", 0.5161, 0.7766, 0.2641], ["La", 0.3892, 0.2608, 0.0441], ["La", 0.9635, 0.5311, 0.9947], ["O", 0.3661, 0.4385, 0.1768], ["O", 0.3847, 0.2412, 0.266], ["O", 0.0088, 0.876, 0.5554], ["La", 0.393, 0.8645, 0.1224], ["La", 0.6181, 0.3957, 0.5444], ["La", 0.0888, 0.322, 0.5277], ["O", 0.8929, 0.1564, 0.6624], ["O", 0.9047, 0.7275, 0.993], ["La", 0.5919, 0.0602, 0.9006], ["O", 0.9883, 0.378, 0.8661], ["La", 0.862, 0.4956, 0.7253], ["La", 0.8442, 0.7011, 0.4928], ["O", 0.7935, 0.188, 0.8673], ["La", 0.5313, 0.4817, 0.8588], ["O", 0.4607, 0.8083, 0.6083], ["La", 0.8594, 0.1283, 0.4343], ["La", 0.5364, 0.578, 0.2216], ["O", 0.46, 0.4243, 0.3815], ["La", 0.3779, 0.7886, 0.4166], ["La", 0.0085, 0.1652, 0.8839], ["Si", 0.3574, 0.3751, 0.3001], ["La", 0.7455, 0.3215, 0.0283], ["La", 0.5936, 0.2057, 0.2757], ["La", 0.1466, 0.5946, 0.2983], ["O", 0.4823, 0.4069, 0.6827], ["O", 0.7421, 0.3279, 0.6917], ["O", 0.2803, 0.7846, 0.9834], ["O", 0.9056, 0.6939, 0.6865], ["La", 0.039, 0.2939, 0.194], ["O", 0.443, 0.1701, 0.5416], ["O", 0.7436, 0.9867, 0.5072], ["La", 0.6839, 0.7566, 0.9573], ["O", 0.2271, 0.6593, 0.4751], ["O", 0.7163, 0.2718, 0.4194], ["O", 0.3385, 0.4215, 0.9262], ["O", 0.0483, 0.4872, 0.6452], ["La", 0.134, 0.0058, 0.6527], ["O", 0.648, 0.3876, 0.2001], ["O", 0.2565, 0.3535, 0.6246], ["O", 0.1171, 0.6113, 0.8993], ["O", 0.7205, 0.6359, 0.3031], ["Si", 0.2073, 0.0629, 0.0939], ["O", 0.1732, 0.1847, 0.7731], ["O", 0.679, 0.7814, 0.5902], ["La", 0.0825, 0.8231, 0.9306], ["O", 0.9841, 0.0777, 0.277], ["O", 0.3186, 0.6805, 0.2246], ["O", 0.1866, 0.2021, 0.0907], ["O", 0.9957, 0.9729, 0.8052], ["O", 0.7402, 0.4939, 0.9091]]}, "structure_after_r2scan": {"lattice_angstrom": [[11.874, -0.22, -0.102], [-0.22, 11.315, -0.087], [-0.102, -0.087, 11.953]], "sites_fractional": [["O", 0.8764, 0.8628, 0.3253], ["La", 0.8092, 0.4458, 0.3423], ["O", 0.8828, 0.4399, 0.1576], ["O", 0.6798, 0.0935, 0.7054], ["La", 0.8735, 0.0114, 0.1308], ["O", 0.2786, 0.6122, 0.715], ["O", 0.5592, 0.5928, 0.5533], ["La", 0.3628, 0.5242, 0.5678], ["O", 0.7441, 0.0702, 0.2622], ["O", 0.252, 0.9277, 0.4709], ["O", 0.738, 0.8388, 0.1279], ["O", 0.0672, 0.7685, 0.2235], ["O", 0.2271, 0.0131, 0.2284], ["O", 0.3209, 0.0492, 0.0369], ["La", 0.1133, 0.6951, 0.6268], ["La", 0.381, 0.2227, 0.7246], ["O", 0.5039, 0.2579, 0.885], ["O", 0.9094, 0.204, 0.0672], ["La", 0.0717, 0.9242, 0.3534], ["Si", 0.7782, 0.1962, 0.7305], ["O", 0.1264, 0.1346, 0.4903], ["O", 0.1172, 0.4899, 0.1249], ["La", 0.8349, 0.921, 0.7042], ["La", 0.379, 0.8125, 0.8001], ["La", 0.553, 0.0025, 0.5745], ["O", 0.226, 0.3714, 0.3471], ["O", 0.0882, 0.9987, 0.0425], ["O", 0.4453, 0.0137, 0.7513], ["O", 0.1911, 0.8465, 0.7472], ["O", 0.5103, 0.6054, 0.031], ["O", 0.9563, 0.3171, 0.3758], ["O", 0.9585, 0.6077, 0.3797], ["La", 0.6709, 0.8789, 0.3139], ["La", 0.3157, 0.1121, 0.4076], ["O", 0.5162, 0.874, 0.9596], ["Si", 0.5704, 0.7071, 0.6364], ["La", 0.2811, 0.5805, 0.0403], ["O", 0.7402, 0.9145, 0.8692], ["O", 0.4837, 0.9904, 0.3764], ["La", 0.1758, 0.4336, 0.7918], ["La", 0.8835, 0.7073, 0.1999], ["O", 0.5979, 0.1682, 0.077], ["O", 0.5486, 0.6743, 0.7685], ["O", 0.7843, 0.5103, 0.5404], ["O", 0.5116, 0.7726, 0.2586], ["La", 0.3844, 0.2583, 0.0428], ["La", 0.9658, 0.5258, 0.9935], ["O", 0.3653, 0.4372, 0.1731], ["O", 0.3913, 0.2395, 0.2646], ["O", 0.0025, 0.8836, 0.5497], ["La", 0.3973, 0.8658, 0.1114], ["La", 0.6139, 0.3832, 0.5494], ["La", 0.0972, 0.3317, 0.5138], ["O", 0.8919, 0.1542, 0.6662], ["O", 0.9132, 0.7252, 0.9959], ["La", 0.5943, 0.0582, 0.8953], ["O", 0.9909, 0.3783, 0.8583], ["La", 0.8674, 0.4974, 0.7188], ["La", 0.8374, 0.7141, 0.494], ["O", 0.7938, 0.1928, 0.8665], ["La", 0.5343, 0.4758, 0.8658], ["O", 0.4657, 0.7921, 0.5956], ["La", 0.8554, 0.1211, 0.4293], ["La", 0.543, 0.5708, 0.2218], ["O", 0.4455, 0.4411, 0.38], ["La", 0.3717, 0.7937, 0.4017], ["La", 0.0085, 0.1692, 0.8883], ["Si", 0.3533, 0.3752, 0.2948], ["La", 0.7461, 0.3224, 0.0361], ["La", 0.5931, 0.1952, 0.2704], ["La", 0.1412, 0.5961, 0.2974], ["O", 0.4834, 0.4042, 0.6902], ["O", 0.7385, 0.3247, 0.6913], ["O", 0.2821, 0.7835, 0.9762], ["O", 0.9146, 0.6975, 0.6852], ["La", 0.0374, 0.2943, 0.1988], ["O", 0.4547, 0.1789, 0.5471], ["O", 0.7336, 0.9744, 0.4941], ["La", 0.6832, 0.7507, 0.9576], ["O", 0.233, 0.6497, 0.4699], ["O", 0.7116, 0.2643, 0.4197], ["O", 0.3339, 0.4169, 0.9222], ["O", 0.0483, 0.4871, 0.6414], ["La", 0.1282, 0.0146, 0.6533], ["O", 0.6482, 0.388, 0.2055], ["O", 0.2615, 0.3584, 0.6175], ["O", 0.1198, 0.6046, 0.905], ["O", 0.7211, 0.646, 0.3157], ["Si", 0.2004, 0.0628, 0.1026], ["O", 0.1724, 0.1931, 0.7779], ["O", 0.6864, 0.7832, 0.6243], ["La", 0.0841, 0.8203, 0.923], ["O", 0.9853, 0.0887, 0.2713], ["O", 0.3026, 0.6922, 0.2217], ["O", 0.1822, 0.2059, 0.092], ["O", 0.9993, 0.9753, 0.8068], ["O", 0.7389, 0.4961, 0.9161]]}, "run_times": ["r²SCAN and HSE06 on the channel's crystal in our DFT code (4 atoms): 11 s on 16 vCPUs (Intel Xeon).", "melt, quench and vibrations of the glass with PET-MAD, 6 runs (97 atoms): 786 to 857 s each on 4 vCPUs (Intel Xeon).", "r²SCAN relaxation of the glass in our DFT code, 6 runs (97 atoms): 129 to 767 s each on 16 vCPUs (AMD EPYC, Intel Xeon).", "levels of the glass in our DFT code, once with HSE06 and twice with dielectric-dependent PBE0, 6 runs (97 atoms): 252 to 488 s each on 16 vCPUs (AMD EPYC, Intel Xeon).", "melt and quench of the insulator on the channel with PET-MAD, 10 runs (274 atoms): 619 to 1,466 s each on 16 vCPUs (AMD EPYC, Intel Xeon).", "r²SCAN relaxation of the stack in our DFT code, 10 runs (364 atoms): 584 to 950 s each on 16 vCPUs (AMD EPYC, Intel Xeon)."]}